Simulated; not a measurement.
{"formula": "Y8CoAu2", "space_group": "C2/m", "property": "Bader charges", "method": {"name": "r²SCAN, with Bader's analysis of the density", "program": "our DFT code", "known_error": "In our tests on over 100 crystals, our DFT code's and VASP's mean charges of an element differed by 0.01 e in the median, and by about 0.3 e at most, in perchlorates, where our DFT code's match a calculation with all the electrons."}, "notes": ["Sites are numbered by element in the order of the structure's list, and are given only where an element's atoms differ by 0.05 e or more.", "A Bader charge is not an oxidation state: in a salt it's usually smaller, and in an alloy it also counts how the atoms share the space.", "Our own script averages the atoms' charges, and gives any maximum of the density on a bond between two like atoms of a non-metal or metalloid to those atoms.", "Electrons between the atoms, as in an electride, count as an atom's unless the density has a maximum there.", "The values leave out spin–orbit coupling.", "The remaining notes are on the crystal's structure and ground state.", "r²SCAN puts the magnetic metals Cr, Fe and Co too low in energy beside many of their compounds, so one that has been made can seem unstable, most of all where that element is among its competing phases.", "r²SCAN can give a metal moments that are too large, or that the real one lacks, and can choose the wrong order."], "caution": "The crystal's structure or ground state is in some doubt; see the notes after the results.", "values": {"mean_charges_e": {"Y": 1.15, "Co": -3.12, "Au": -3.04}, "charges_of_unlike_sites_e": {"Y1": 0.88, "Y2": 1.34, "Y3": 1.26, "Y4": 1.13}, "mean_basin_volumes_Å3": {"Y": 21.2, "Co": 40.6, "Au": 41.9}}, "structure": {"cell": {"a": 17.503, "b": 5.155, "c": 6.79, "beta": 106.5}, "sites": [["Y", "4i", 0.09, 0, 0.4396], ["Y", "4i", 0.1617, 0, 0.9671], ["Y", "4i", 0.2997, 0, 0.6886], ["Y", "4i", 0.47, 0, 0.2101], ["Co", "2a", 0, 0, 0], ["Au", "4i", 0.3129, 0, 0.2798]], "relaxed_in": "r²SCAN", "starting_structure": "a guess, made by putting other elements into a known structure and scaling its cell"}, "ground_state": {"method": "r²SCAN", "program": "our DFT code", "energy_above_hull_meV_per_atom": 41, "magnetic_order": "antiferromagnetic", "kind_of_order_is_decided_in_this_method": false}, "notes_on_the_results": {"notes": ["The remaining notes are on the crystal's structure and ground state.", "The magnetic order is undecided, since the lowest states are too close to rank with confidence."]}, "run_times": {"this_property": ["Our DFT code, r²SCAN single point with Bader charges (22 atoms, 160 k-points, spin-polarised): 3.5 min on 16 vCPUs (AMD EPYC)."]}}